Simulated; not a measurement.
{"material": "amorphous SiO₂/largely crystalline HfO₂ with an oxide layer of 75% La and 25% Mg", "family": "dipole layers between amorphous silica and largely crystalline hafnia", "design": {"dopant": "La", "codopant": "Mg", "share": 25}, "added_cations_1e14_per_cm2": {"La": 5.44, "Mg": 1.81}, "method": "Learned potentials made this structure. NEP89 quenched the two films, and PET-MAD relaxed them, and then, with every mass set to 25 u, melted the middle of the stack at 5000 K, held it at 3200 K for 4.5 ps, cooled it to 1400 K in 9 ps and then to 100 K, and relaxed it. r²SCAN at 500 eV (PAW, Γ point, dipole correction) then relaxed it for up to 12 steps, towards 0.12 eV/Å. Atoms tagged 0 stayed where the potentials put them, and those tagged 2 moved as one body. The undoped stacks' and crystalline oxides' values were calculated beforehand in the DFT code, with the same PAW files. A threshold shift is the vacuum step of a blank, which is the same stack with a layer of HfO₂, less this stack's.", "check_against_measurements": "This method missed its check: for six elements, differences between mean shifts were 0.32 V off, where 0.25 was allowed and predicting no change gives 0.44. That supports a large change's direction, and not its size. The other quantities are unchecked.", "limits": "There is no silicon channel, gate metal or fixed charge, and the layer was put at the interface by hand. The potentials have no explicit long-range electrostatics. PET-MAD's energies favour large dipoles more than r²SCAN's do, so it probably exaggerates differences between layers. The slab's free faces can set its gap. The melt's height is fixed by an assumed volume for each oxide, which the added thickness mostly repeats.", "note": "This is one small glass. Its step scatters from glass to glass by 0.6 to 1.2 V, depending on the layer, so only the mean of many is a prediction. A state's shares are as the DFT code divides it among the atoms, and another division would give other shares.", "zero_of_the_shifts": "The blank only adds HfO₂ to HfO₂, which should shift nothing, yet its vacuum step lies 0.26 ± 0.05 V from that of the stack with no layer, for an unknown cause. So the zero of these shifts is unsure by about that much, and those from the blank were mostly more negative than the measured ones.", "threshold_shift_of_all_cells_V": {"mean": -0.544, "standard_error": 0.069, "cells": 126, "mean_from_the_stack_with_no_layer": -0.279}, "r2SCAN": {"vacuum_step_hafnia_less_silica_eV": -0.782, "slab_gap_eV": 4.311, "highest_filled_state_shares": {"O": 0.94, "Si": 0.01, "Hf": 0.03, "La": 0.02, "Mg": 0.01}, "lowest_empty_state_shares": {"O": 0.39, "Si": 0.0, "Hf": 0.61, "La": 0.0, "Mg": 0.0}, "threshold_shift_V": -1.04, "largest_force_left_eV_per_angstrom": 0.041, "dopants": {"La": {"effective_coordination_number": 5.62, "oxygen_bond_angstrom": 2.435, "share_of_its_oxygens_on_Si": 0.35, "share_of_its_oxygens_on_Hf": 0.61}, "Mg": {"effective_coordination_number": 4.88, "oxygen_bond_angstrom": 2.054, "share_of_its_oxygens_on_Si": 0.2, "share_of_its_oxygens_on_Hf": 0.8}}, "Si_O_Si_bridges": 43, "oxygens_on_one_Si": 10, "O_O_bonds": 0}, "structure_from_the_learned_potentials": {"cell_angstrom": [10.5, 10.5, 29.0], "elements": "O O Si O O O O O O Si Si Si Si O O Si O Si O O O Si Si O O Si O O Si O O O O Si O Si Si O O Si O O O O O O O O Si O O O Si O O O O Si Si Si Si O Si Si O O O O O Si O O Hf O O Hf O Hf Hf O O O Hf Hf O O Hf O Hf O Hf O O O Hf O Hf O O O O O Hf O O O O O O O O O O O O O O O O Hf O O Hf Hf O O O Hf O O Hf Hf O O O Hf O O Hf Hf O Hf Hf Hf O O O O O La La O La O La La O Mg Mg O La O O", "tags": "1100100101001000111011101110101010011110011010010110010101100001001110102121212121212111222222121111122122221112111121111112112222112222122121221111111111111111111", "positions_angstrom": [[0.799, 2.635, 13.444], [4.36, 8.213, 9.977], [0.344, 5.976, 6.247], [9.718, 9.804, 5.436], [4.864, 2.213, 10.336], [4.152, 6.838, 7.934], [7.251, 0.693, 5.32], [0.755, 4.702, 11.908], [0.529, 8.757, 7.554], [8.221, 9.508, 10.611], [0.458, 9.596, 8.927], [3.5, 6.407, 6.507], [5.857, 5.434, 11.806], [6.832, 5.11, 6.797], [0.654, 3.058, 7.979], [5.507, 4.121, 6.666], [7.083, 10.352, 9.788], [0.824, 6.268, 11.531], [7.873, 5.637, 9.164], [6.113, 8.684, 7.94], [2.612, 2.063, 9.292], [5.684, 3.464, 9.757], [8.321, 6.477, 10.466], [4.323, 5.068, 6.05], [1.609, 9.268, 10.046], [2.06, 9.773, 11.57], [5.935, 4.148, 12.808], [5.189, 3.599, 8.174], [1.019, 2.054, 9.163], [5.562, 2.706, 5.794], [7.138, 8.399, 14.446], [8.28, 10.356, 7.523], [8.248, 9.967, 12.156], [6.818, 10.139, 8.207], [4.544, 0.043, 5.404], [3.363, 1.909, 10.712], [5.072, 4.808, 16.14], [7.726, 7.966, 10.453], [9.608, 9.487, 9.805], [5.759, 1.071, 5.957], [3.595, 9.379, 7.554], [4.789, 6.651, 12.14], [7.07, 3.109, 10.652], [9.48, 6.137, 7.177], [2.779, 3.015, 11.758], [8.721, 3.647, 7.528], [3.735, 7.748, 5.545], [2.309, 6.508, 10.834], [0.486, 8.895, 5.92], [0.449, 2.388, 10.674], [9.938, 6.456, 10.613], [1.92, 6.02, 6.725], [4.563, 8.34, 8.358], [8.257, 2.838, 13.204], [1.916, 9.595, 5.476], [5.312, 4.939, 10.358], [0.292, 7.362, 5.351], [3.616, 7.438, 11.218], [6.895, 2.815, 12.316], [8.717, 0.44, 6.052], [3.476, 9.358, 5.926], [0.119, 4.393, 5.768], [10.071, 3.192, 6.763], [1.163, 3.161, 11.968], [9.642, 1.796, 6.05], [0.574, 0.648, 8.55], [3.01, 8.584, 12.178], [3.158, 0.469, 11.365], [6.033, 1.518, 12.776], [8.234, 5.179, 7.664], [0.573, 7.135, 12.838], [5.866, 0.78, 7.553], [6.586, 5.929, 22.153], [4.51, 7.929, 18.877], [4.838, 7.042, 21.862], [4.829, 4.352, 19.633], [6.585, 4.556, 23.625], [2.903, 1.483, 18.088], [1.339, 3.265, 23.253], [8.218, 8.226, 17.843], [3.088, 4.556, 23.624], [6.692, 8.466, 19.816], [8.338, 8.516, 23.249], [3.108, 6.811, 17.952], [1.34, 9.771, 21.666], [6.477, 5.756, 20.025], [8.262, 4.276, 19.477], [8.28, 2.916, 17.881], [3.086, 5.929, 22.151], [3.087, 9.806, 23.625], [10.087, 0.682, 22.149], [10.087, 4.559, 23.626], [3.088, 2.115, 23.68], [6.588, 7.365, 23.678], [1.3, 4.298, 19.486], [1.339, 4.52, 21.669], [6.532, 7.095, 18.371], [10.159, 5.606, 19.887], [8.013, 5.62, 17.988], [7.322, 0.652, 15.126], [3.307, 3.052, 19.366], [8.336, 4.52, 21.67], [8.338, 3.265, 23.253], [10.01, 8.426, 19.688], [10.088, 2.117, 23.677], [3.086, 7.365, 23.676], [4.838, 1.794, 21.863], [10.088, 7.368, 23.677], [7.462, 5.904, 11.773], [10.028, 2.17, 16.001], [6.659, 0.452, 20.028], [8.336, 9.77, 21.665], [3.526, 7.36, 16.123], [10.014, 0.477, 19.977], [4.882, 9.784, 14.331], [3.075, 5.639, 19.956], [8.337, 7.045, 21.862], [4.914, 5.404, 17.768], [6.438, 3.221, 19.579], [7.818, 9.527, 16.159], [5.958, 5.978, 15.433], [1.276, 2.894, 17.923], [10.003, 1.762, 18.081], [6.587, 0.68, 22.153], [10.032, 3.142, 19.644], [1.722, 8.127, 18.38], [10.087, 9.808, 23.619], [1.338, 8.515, 23.249], [4.837, 9.767, 21.668], [1.339, 1.797, 21.862], [8.378, 9.58, 19.54], [1.132, 9.604, 19.582], [4.838, 4.518, 21.667], [6.588, 2.115, 23.679], [6.588, 9.806, 23.624], [4.838, 8.513, 23.252], [3.629, 4.487, 15.538], [8.337, 1.796, 21.862], [3.087, 0.68, 22.153], [5.157, 7.984, 15.153], [1.337, 7.045, 21.861], [5.002, 9.777, 19.546], [10.086, 5.931, 22.153], [4.838, 3.264, 23.251], [1.556, 5.418, 17.768], [9.571, 9.056, 15.374], [6.004, 8.578, 16.832], [3.077, 0.102, 19.909], [1.176, 0.362, 18.02], [9.82, 0.796, 13.762], [8.229, 3.714, 15.599], [0.861, 10.227, 12.507], [4.877, 1.527, 14.918], [8.328, 0.307, 17.854], [9.187, 7.195, 13.994], [1.462, 3.741, 15.644], [5.918, 3.404, 16.222], [6.633, 10.156, 13.335], [6.722, 1.669, 18.4], [4.888, 0.719, 18.037], [10.117, 6.879, 17.786], [9.78, 5.496, 15.534], [2.962, 1.802, 16.15]]}, "structure_after_r2SCAN": {"cell_angstrom": [10.5, 10.5, 29.0], "elements": "O O Si O O O O O O Si Si Si Si O O Si O Si O O O Si Si O O Si O O Si O O O O Si O Si Si O O Si O O O O O O O O Si O O O Si O O O O Si Si Si Si O Si Si O O O O O Si O O Hf O O Hf O Hf Hf O O O Hf Hf O O Hf O Hf O Hf O O O Hf O Hf O O O O O Hf O O O O O O O O O O O O O O O O Hf O O Hf Hf O O O Hf O O Hf Hf O O O Hf O O Hf Hf O Hf Hf Hf O O O O O La La O La O La La O Mg Mg O La O O", "tags": "1100100101001000111011101110101010011110011010010110010101100001001110102121212121212111222222121111122122221112111121111112112222112222122121221111111111111111111", "positions_angstrom": [[0.784, 2.553, 13.296], [4.383, 8.211, 9.974], [0.344, 5.976, 6.247], [9.718, 9.804, 5.436], [4.886, 2.137, 10.212], [4.152, 6.838, 7.934], [7.251, 0.693, 5.32], [0.922, 4.702, 11.97], [0.529, 8.757, 7.554], [8.236, 9.494, 10.586], [0.458, 9.596, 8.927], [3.5, 6.407, 6.507], [5.801, 5.406, 11.803], [6.832, 5.11, 6.797], [0.654, 3.058, 7.979], [5.507, 4.121, 6.666], [7.067, 10.309, 9.789], [0.857, 6.231, 11.466], [7.809, 5.658, 9.131], [6.113, 8.684, 7.94], [2.636, 1.999, 9.228], [5.636, 3.462, 9.726], [8.313, 6.406, 10.454], [4.323, 5.068, 6.05], [1.599, 9.214, 10.023], [2.039, 9.724, 11.552], [5.937, 4.098, 12.768], [5.189, 3.599, 8.174], [1.047, 2.047, 9.129], [5.562, 2.706, 5.794], [6.853, 8.442, 14.013], [8.28, 10.356, 7.523], [8.262, 9.994, 12.104], [6.818, 10.139, 8.207], [4.544, 0.043, 5.404], [3.405, 1.808, 10.632], [4.702, 4.882, 15.67], [7.804, 7.926, 10.546], [9.592, 9.458, 9.753], [5.759, 1.071, 5.957], [3.595, 9.379, 7.554], [4.752, 6.649, 12.14], [7.062, 3.158, 10.518], [9.48, 6.137, 7.177], [2.842, 2.908, 11.699], [8.721, 3.647, 7.528], [3.735, 7.748, 5.545], [2.315, 6.471, 10.701], [0.486, 8.895, 5.92], [0.471, 2.451, 10.598], [9.922, 6.271, 10.58], [1.92, 6.02, 6.725], [4.563, 8.34, 8.358], [8.243, 2.802, 12.978], [1.916, 9.595, 5.476], [5.202, 4.902, 10.379], [0.292, 7.362, 5.351], [3.588, 7.401, 11.155], [6.873, 2.788, 12.145], [8.717, 0.44, 6.052], [3.476, 9.358, 5.926], [0.119, 4.393, 5.768], [10.071, 3.192, 6.763], [1.229, 3.134, 11.89], [9.642, 1.796, 6.05], [0.574, 0.648, 8.55], [2.975, 8.505, 12.151], [3.191, 0.367, 11.279], [5.937, 1.535, 12.478], [8.234, 5.179, 7.664], [0.593, 7.208, 12.672], [5.866, 0.78, 7.553], [6.161, 6.09, 21.622], [4.087, 8.076, 18.351], [4.412, 7.204, 21.331], [4.412, 4.492, 19.114], [6.16, 4.718, 23.094], [2.484, 1.616, 17.594], [0.914, 3.427, 22.722], [7.788, 8.332, 17.431], [2.663, 4.718, 23.093], [6.243, 8.622, 19.323], [7.913, 8.677, 22.718], [2.71, 6.974, 17.406], [0.915, 9.932, 21.136], [6.07, 5.898, 19.512], [7.829, 4.425, 18.966], [7.867, 3.043, 17.415], [2.661, 6.09, 21.62], [2.662, 9.968, 23.094], [9.662, 0.844, 21.618], [9.662, 4.72, 23.095], [2.662, 2.277, 23.149], [6.162, 7.527, 23.147], [0.884, 4.478, 18.985], [0.914, 4.682, 21.138], [6.106, 7.223, 17.877], [9.744, 5.773, 19.359], [7.584, 5.724, 17.439], [7.002, 0.726, 14.798], [2.939, 3.185, 18.852], [7.91, 4.682, 21.139], [7.913, 3.426, 22.722], [9.612, 8.593, 19.188], [9.662, 2.279, 23.146], [2.661, 7.526, 23.145], [4.412, 1.955, 21.332], [9.662, 7.53, 23.146], [7.408, 5.847, 11.726], [9.657, 2.379, 15.605], [6.227, 0.614, 19.496], [7.911, 9.932, 21.134], [3.164, 7.472, 15.573], [9.612, 0.636, 19.47], [4.63, 9.873, 13.931], [2.655, 5.794, 19.433], [7.912, 7.206, 21.331], [4.493, 5.538, 17.254], [6.012, 3.364, 19.067], [7.403, 9.57, 15.756], [5.641, 6.0, 14.952], [0.881, 3.03, 17.504], [9.588, 1.914, 17.647], [6.162, 0.841, 21.622], [9.608, 3.313, 19.176], [1.317, 8.281, 17.832], [9.662, 9.97, 23.088], [0.913, 8.677, 22.718], [4.412, 9.928, 21.137], [0.914, 1.958, 21.331], [7.954, 9.716, 19.052], [0.724, 9.752, 19.044], [4.413, 4.68, 21.136], [6.163, 2.277, 23.148], [6.163, 9.968, 23.093], [4.413, 8.674, 22.72], [3.292, 4.594, 14.992], [7.912, 1.958, 21.33], [2.662, 0.841, 21.622], [4.8, 7.998, 14.57], [0.912, 7.207, 21.33], [4.587, 9.922, 19.02], [9.661, 6.092, 21.622], [4.413, 3.426, 22.72], [1.159, 5.573, 17.246], [9.251, 9.139, 15.123], [5.608, 8.575, 16.302], [2.654, 0.251, 19.381], [0.746, 0.498, 17.475], [9.705, 0.864, 13.706], [7.818, 3.965, 15.211], [0.851, 10.23, 12.455], [4.492, 1.593, 14.51], [7.938, 0.426, 17.385], [9.028, 7.463, 13.556], [1.098, 3.965, 15.248], [5.513, 3.466, 15.862], [6.451, 10.229, 13.04], [6.279, 1.828, 17.84], [4.469, 0.823, 17.473], [9.714, 7.052, 17.274], [9.422, 5.704, 15.072], [2.563, 1.956, 15.682]]}, "run_times": ["melt and quench of 2 cells with the learned potential PET-MAD, 64 runs (163 atoms): 2,056 to 5,463 s each on 4 vCPUs (AMD EPYC, Intel Xeon).", "r²SCAN relaxation, 126 runs (163 atoms): 130 to 1,142 s each on 16 vCPUs (AMD EPYC, Intel Xeon).", "HSE06 single point, 4 runs (163 atoms): 418 to 1,018 s each on 16 vCPUs (AMD EPYC, Intel Xeon)."]}